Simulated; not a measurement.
{"title": "HF breaking the last Si–Ge back bond of (*Ge)SiH₂Cl, with H₂O as the proton's relay, on Ge(111), with one H on each top Ge atom", "sort": "cleavage of the last back bond", "process": "chemical etching, by neutral molecules or atoms in a vacuum, with no ions, light or solvent", "equation": "(*Ge)SiH₂Cl + HF(g) + H₂O(g) → *GeH + H₂O(g) + SiH₂ClF(g)", "notation": "A star marks an atom that is bound to the rest of the solid, a dot a dangling bond, and (g) one molecule or atom in the gas.", "surface": "Ge(111), with one H on each top Ge atom. In place of one H, a further Si atom with H, H and Cl was bound to the surface.", "molecules": ["HF, hydrogen fluoride", "H₂O, water"], "series": [{"series": "A molecule breaks one of a surface atom's bonds (the etchant: HF; the surface: Ge(111), with one H on each top Ge atom; the site: 1; the bond: to *Ge (a back bond); the atom's end groups: H₂Cl; the atom's bonds to the solid: 1; the added atom: Si)", "what_changes": "the proton's relay", "here": "H₂O"}, {"series": "A molecule breaks one of a surface atom's bonds (the etchant: HF; the proton's relay: H₂O; the surface: Ge(111), with one H on each top Ge atom; the site: 1; the bond: to *Ge (a back bond); the atom's bonds to the solid: 1; the added atom: Si)", "what_changes": "the atom's end groups", "here": "H₂Cl"}], "method": {"slab": "The slab was cut from the bulk crystal, with 3 bilayers and an H-capped back. The lowest bilayer and its H are held. For this record DFT relaxed all but the 27 held atoms of the slab's 75 (Ge₅₄SiH₁₉Cl), in a periodic cell of 12.00 by 12.00 Å at 120° (1.25 nm²) that is 27.5 Å high. The cell's sides and the held atoms' places were set beforehand, with our DFT code, another plane-wave PAW code.", "dft": "Plane-wave PAW DFT in VASP 6.6.1, with a cutoff of 500 eV, a 2×2 mesh of k-points shifted from Γ by 0.5 and 0.5 of a step, Gaussian smearing of 0.01 eV and a dipole correction. Each gas is one molecule in a box, at the same cutoff. The PAW datasets are VASP's Cl_h, F_GW_new, Ge_GW, Ge_d, H_GW, O_GW_new and Si, whose projectors are applied in real space on slabs. Of an element's two, the one with the d shell as valence is for its atoms in the bonds that the search named, those that leave, those bound to N, O or F before the step, and a gas's. Structures were converged on r²SCAN+rVV10's own forces, to 0.045 eV/Å unless a doubt says otherwise, by our optimiser, in which a learned potential only chooses the next point. Each energy is then a single point from a fresh start, with its total moment held at a whole number. Where a closed shell on a slab had orbitals that polarise easily, or a narrow gap, a start with opposed moments was tried too, and a triplet if that won, if the gap was narrow or, in r²SCAN+rVV10, if one atom had filled and empty levels close together. A molecule with a small gap was tried at other total moments. Other methods began from r²SCAN+rVV10's moments, and on a slab kept an open shell's total. The lowest state is given, and that search can miss a lower one. The values in HSE06-D3(BJ), rev-vdW-DF2 and RPBE are such single points on r²SCAN+rVV10's structures, and not those methods' own minima or saddles. RPBE has no dispersion term, so can put a state that dispersion binds, as it does a large adsorbed molecule, far too high. Short launches in RPBE start each run, seed its spins, and print the charges of r²SCAN+rVV10's orbitals, which they then hold still. Their energies and forces, of which VASP can warn, aren't used. HSE06's exact exchange is on VASP's coarser grid (PRECFOCK = Fast), which by an estimate puts about 1% of such cases off by 0.02 to 0.05 eV, or over 10% of a small value.", "search": "Paths were searched with the potential PET-MAD (PET-MAD-S 1.6, learned from r²SCAN without spin), with D3(BJ) added. From 1 choice of reacting atoms it relaxed 209 poses with the bonds half made, tried to climb from 34 of them to saddles, and drove the bonds from 16 other starts, and found 27 paths, repeats included. 4 of the lowest paths were then tried in DFT. The record gives one that runs downhill from the gas if there is one, and otherwise the lowest, preferring those without side reactions. Each saddle has a negative curvature in DFT, and was followed down on both sides. A lower path, or another reaction altogether, may exist. Any barrier between the gas and the path's start wasn't searched for in DFT. Beside those counts, a second search from 40 new starts, with another learned potential, offered DFT one further path. The lowest product was also sought by a second search, from new starts.", "clusters": "A value “on a cluster” is the slab's in HSE06-D3(BJ), plus the named method's less HSE06-D3(BJ)'s on H14ClFGe4OSi, which is cut from each structure around the reacting atoms, with H on its 9 cut bonds. A gas is its own cluster. Those runs are PySCF's, all-electron and scalar-relativistic (X2C), with density fitting and no counterpoise correction. The functionals are in x2c-TZVPPall with added diffuse functions, and the VV10 and rVV10 terms are evaluated on densities that were converged without them. CCSD(T) is on restricted Hartree–Fock orbitals in x2c-TZVPPall, with a frozen core, and without the empty natural orbitals that MP2 and HSE06 hardly fill. MP2 adds those orbitals and the step to x2c-QZVPPall with diffuse functions, without extrapolating. Whatever the cluster leaves out, such as most of a molecule's binding by dispersion, stays the hybrid's. As a test of the cut, the change from r²SCAN+rVV10 to HSE06-D3(BJ) in the barrier differs by 0.01 eV between cluster and slab, or 1% of that value. In six steps of deposition, ωB97M-V's values on a cluster lay a mean 0.07 eV (6%) from its values on the whole slab in our DFT code, mostly binding more, and 0.19 eV (25%) for one adsorption.", "zero_point_terms": "They are harmonic, from the vibrations of 13 atoms at and around the reacting bonds, with all the others held. DFT's are from central differences of 0.03 Å, which soften the turning of an X–H, so that a free H₂'s or HF's reads up to about 200i cm⁻¹. "}, "known_errors": ["Where 17 saddles from the same search were set against experiments, mostly for small molecules on silicon and metals, r²SCAN+rVV10's energy from the gas was off by 0.38 eV on average (70% of their mean size), and too low in 16. Against seven measured activation energies of eliminations from silanes, halodisilanes and germanes in the gas, r²SCAN+rVV10 with zero-point terms was off by 0.18 eV on average (8%), and missed our mark on the changes between like reactions (0.28 eV off, or about 100% of their mean size). On those molecules ωB97M-V (7%) and CCSD(T) (5%) met our marks. The highest step of one atom's removal didn't predict the measured activation energies of eight whole etches of Si and SiO₂, and missed our mark. Three of those, all by halogens or their atoms, had a stage for which no path to a stable product was found, and the other five were off by 0.8 eV on average (about 80%). These checks, and any counts of repeated searches, are from calculations in our DFT code, another code. The quickest 26 of 28 steps that were searched afresh in both codes had the same sort of outcome, though in one a search found only a part of the path. Their r²SCAN+rVV10 barriers and other energies differed by a mean 0.018 eV (under 2%), and by at most 0.05 eV but for two reaction energies (0.13 and 0.28 eV), whose searches probably found different products. The other 2 weren't compared.", "In a random 44 steps with a whole barrier, a harder search from another seed moved that by a mean 0.04 eV (3%), and lowered no highest saddle by over 0.05 eV, but in two it found only a barrier 0.3 or 0.5 eV (5 or 48%) higher. Of eight with a partial or stray path, it lowered one by 1.05 eV (75% of those barriers' mean). Of 11 with no barrier, it gave a saddle in one. ", "Energies are electronic ones, extrapolated to no smearing, with no zero-point, thermal or entropy terms and no spin–orbit coupling. They hold for this slab and coverage, and the slab's size wasn't varied for this case."], "reacting_bonds": {"mechanism_searched": "The reacting Si atom gains F, and the Ge atom from which it parts gains H. The proton goes by way of H₂O, which takes it and gives up one of its own.", "site_and_mechanism": "by a relay", "bonds_to_form": ["Si72–F76", "O78–H77", "Ge46–H79"], "bonds_to_break": ["F76–H77", "O78–H79", "Si72–Ge46"]}, "outcome": "Two saddles were found on the path.", "values": [{"quantity": "barrier", "definition": "The energy of saddle 1 less that of the adsorbed complex. It's the path's largest rise from a minimum to a later saddle. The path itself starts 0.12 eV above the latter, and no barrier between those two was calculated.", "eV": {"r²SCAN+rVV10": 0.87, "CCSD(T) on a cluster": 1.1, "HSE06-D3(BJ)": 1.03, "rev-vdW-DF2": 0.81, "RPBE": 0.98, "ωB97M-V on a cluster": 0.98}, "agreement": "The slab's 3 methods with dispersion span 0.22 eV, or 25% of r²SCAN+rVV10's value.", "zero_point_term_to_add_eV": {"r²SCAN+rVV10": 0.03}}, {"quantity": "saddle's energy from the gas", "definition": "The energy of saddle 1 less that of the reactants apart. It's negative where the saddle lies below the gas's level.", "eV": {"r²SCAN+rVV10": 0.05, "CCSD(T) on a cluster": 0.43, "HSE06-D3(BJ)": 0.27, "rev-vdW-DF2": 0.06, "RPBE": 0.71, "ωB97M-V on a cluster": 0.28}, "agreement": "The slab's 3 methods with dispersion agree on the sign, and span 0.22 eV. RPBE, without dispersion, has the same sign as r²SCAN+rVV10.", "zero_point_term_to_add_eV": {"r²SCAN+rVV10": 0.18}}, {"quantity": "reverse barrier", "definition": "The energy of saddle 1 less that of the path's end. It's the largest such rise on the way back from the path's end.", "eV": {"r²SCAN+rVV10": 1.45, "CCSD(T) on a cluster": 1.78, "HSE06-D3(BJ)": 1.45, "rev-vdW-DF2": 1.29, "RPBE": 1.62, "ωB97M-V on a cluster": 1.67}, "agreement": "The slab's 3 methods with dispersion span 0.16 eV, or 11% of r²SCAN+rVV10's value.", "zero_point_term_to_add_eV": {"r²SCAN+rVV10": 0.11}}, {"quantity": "adsorption energy", "definition": "The energy of the adsorbed complex less that of the reactants apart. It's negative where the gas binds, before it reacts. Only places near the reacting sites were searched.", "eV": {"r²SCAN+rVV10": -0.82, "CCSD(T) on a cluster": -0.67, "HSE06-D3(BJ)": -0.76, "rev-vdW-DF2": -0.76, "RPBE": -0.27, "ωB97M-V on a cluster": -0.71}, "agreement": "The slab's 3 methods with dispersion agree on the sign, and span 0.06 eV, or 7% of r²SCAN+rVV10's value. RPBE, without dispersion, has the same sign as r²SCAN+rVV10.", "zero_point_term_to_add_eV": {"r²SCAN+rVV10": 0.15}}, {"quantity": "reaction energy", "definition": "The energy of the products apart less that of the reactants apart. It's negative where the step releases energy. The surface after was relaxed from this path's end, and may not be in its lowest form.", "eV": {"r²SCAN+rVV10": -0.96, "CCSD(T) on a cluster": -0.88, "HSE06-D3(BJ)": -0.66, "rev-vdW-DF2": -0.82, "RPBE": -1.12, "ωB97M-V on a cluster": -0.89}, "agreement": "The slab's 3 methods with dispersion agree on the sign, and span 0.30 eV, or 31% of r²SCAN+rVV10's value. RPBE, without dispersion, has the same sign as r²SCAN+rVV10.", "zero_point_term_to_add_eV": {"r²SCAN+rVV10": 0.02}}, {"quantity": "reaction energy before anything leaves", "definition": "The energy of the path's end less that of the reactants apart.", "eV": {"r²SCAN+rVV10": -1.4, "CCSD(T) on a cluster": -1.35, "HSE06-D3(BJ)": -1.19, "rev-vdW-DF2": -1.23, "RPBE": -0.91, "ωB97M-V on a cluster": -1.39}, "agreement": "The slab's 3 methods with dispersion agree on the sign, and span 0.21 eV, or 15% of r²SCAN+rVV10's value. RPBE, without dispersion, has the same sign as r²SCAN+rVV10.", "zero_point_term_to_add_eV": {"r²SCAN+rVV10": 0.07}}, {"quantity": "desorption energy of what leaves", "definition": "The energy of the products apart less that of the path's end. It includes the surface's relaxation afterwards, and no barrier to it was searched for.", "eV": {"r²SCAN+rVV10": 0.44, "CCSD(T) on a cluster": 0.47, "HSE06-D3(BJ)": 0.53, "rev-vdW-DF2": 0.42, "RPBE": -0.21, "ωB97M-V on a cluster": 0.5}, "agreement": "The slab's 3 methods with dispersion agree on the sign, and span 0.11 eV, or 25% of r²SCAN+rVV10's value. RPBE, without dispersion, has the opposite sign to r²SCAN+rVV10.", "zero_point_term_to_add_eV": {"r²SCAN+rVV10": -0.06}}], "rate_constants": {"about": "log₁₀ of rates in s⁻¹ over one saddle at one site, by harmonic transition-state theory. Each takes its method's energies, and r²SCAN+rVV10's quantum vibrations of the atoms that the zero-point terms cover, with those under 50 cm⁻¹ raised to that. The spread is that of the methods with dispersion. It isn't the whole error, since tunnelling, other paths, anharmonic motion and the other atoms' entropy are left out. None is given where a barrier is too low for the theory, or from a molecule that the method binds by under 3kT. They haven't been checked against measurements, and aren't rates of growth or etching.", "tables": [{"of": "From the adsorbed complex over saddle 1. The molecule can desorb instead, so this doesn't rank gases by how readily they react.", "rates": [{"celsius": 25, "log10_per_second": {"r²SCAN+rVV10": -4.9, "CCSD(T) on a cluster": -8.8, "HSE06-D3(BJ)": -7.6, "rev-vdW-DF2": -4.0, "RPBE": -6.8, "ωB97M-V on a cluster": -6.9}, "spread_in_decades": 4.8}, {"celsius": 250, "log10_per_second": {"r²SCAN+rVV10": 1.1, "CCSD(T) on a cluster": -1.1, "HSE06-D3(BJ)": -0.4, "rev-vdW-DF2": 1.7, "RPBE": null, "ωB97M-V on a cluster": 0.0}, "spread_in_decades": 2.8}, {"celsius": 600, "log10_per_second": {"r²SCAN+rVV10": 4.2, "CCSD(T) on a cluster": 2.9, "HSE06-D3(BJ)": 3.3, "rev-vdW-DF2": 4.5, "RPBE": null, "ωB97M-V on a cluster": 3.6}, "spread_in_decades": 1.6}]}, {"of": "Backwards from the path's end over saddle 1. The molecule can desorb instead, so this doesn't rank gases by how readily they react.", "rates": [{"celsius": 25, "log10_per_second": {"r²SCAN+rVV10": -16.6, "CCSD(T) on a cluster": -22.1, "HSE06-D3(BJ)": -16.6, "rev-vdW-DF2": -13.9, "RPBE": null, "ωB97M-V on a cluster": -20.3}, "spread_in_decades": 8.2}, {"celsius": 250, "log10_per_second": {"r²SCAN+rVV10": -5.9, "CCSD(T) on a cluster": -9.1, "HSE06-D3(BJ)": -5.9, "rev-vdW-DF2": -4.4, "RPBE": null, "ωB97M-V on a cluster": -8.1}, "spread_in_decades": 4.7}, {"celsius": 600, "log10_per_second": {"r²SCAN+rVV10": -0.4, "CCSD(T) on a cluster": -2.3, "HSE06-D3(BJ)": -0.4, "rev-vdW-DF2": 0.5, "RPBE": null, "ωB97M-V on a cluster": -1.6}, "spread_in_decades": 2.8}]}]}, "notes": ["A separate search over sites and conformers found no product of this equation alone that lies more than 0.05 eV below this path's."], "states": {"about": "All of these are r²SCAN+rVV10's, unless a key names another method. An atom's number is its place in the cell, and a bonded neighbour is any atom within about 1.3 times the sum of the covalent radii, which at a saddle can be a mere contact. Energies count from the surface before the step, with any arriving gas far away. An imaginary wavenumber is from DFT's curvature along a direction that the optimiser's model gave, so its size is roughly a lower limit. Stiff vibrations are the harmonic ones above 1300 cm⁻¹, of the atoms around the reacting bonds alone. A slab's gap and edges are those of the whole thin slab at its k-points, surface states and underside included, so they aren't the material's own. Those points omit Γ, so they can overstate even the slab's gap, and serve only to compare states. Where a molecule has no bound empty level, its LUMO is a state of its box. The dipole is the whole cell's, and is positive where its positive end is on top. Bader's charges are left out where their basins were doubtful, and on a slab with covalent bonds between like atoms, where their signs can mislead. Hirshfeld's are on another scale, and are usually several times smaller. ", "in_order": [{"state": "the surface before the step", "is": "a minimum", "lengths_Å": {"Si72–Ge46": 2.37}, "stiff_vibrations_per_cm": [2207, 2221], "bonded_neighbours_Å": {"Ge46": "Si72 2.37, Ge39 2.44, Ge40 2.44, Ge37 2.44", "Si72": "H73 1.48, H74 1.48, Cl75 2.06, Ge46 2.37"}, "hirshfeld_charges_e": {"Ge46": -0.01, "Si72": 0.24}, "gap_eV": {"r²SCAN+rVV10": 1.49, "HSE06-D3(BJ)": 1.82}, "band_edges_from_the_vacuum_eV": {"r²SCAN+rVV10": {"highest_filled": -4.82, "lowest_empty": -3.33}, "HSE06-D3(BJ)": {"highest_filled": -5.01, "lowest_empty": -3.19}}, "dipole_e_Å": -0.09}, {"state": "the first arriving gas", "is": "a molecule of HF", "lengths_Å": {"F76–H77": 0.92}, "stiff_vibrations_per_cm": [4055], "bonded_neighbours_Å": {"F76": "H77 0.92", "H77": "F76 0.92"}, "hirshfeld_charges_e": {"F76": -0.22, "H77": 0.22}, "homo_lumo_gap_eV": {"r²SCAN+rVV10": 9.72, "HSE06-D3(BJ)": 10.73}}, {"state": "the second arriving gas", "is": "a molecule of H₂O", "lengths_Å": {"O78–H79": 0.96}, "stiff_vibrations_per_cm": [1629, 3778, 3882], "bonded_neighbours_Å": {"O78": "H79 0.96, H80 0.96", "H79": "O78 0.96"}, "hirshfeld_charges_e": {"O78": -0.31, "H79": 0.15}, "homo_lumo_gap_eV": {"r²SCAN+rVV10": 7.19, "HSE06-D3(BJ)": 7.95}}, {"state": "the adsorbed complex", "is": "a minimum off the path, the lowest that was found with the gas whole, which may lie at another site", "energy_eV": -0.82, "lengths_Å": {"O78–H77": 1.6, "F76–H77": 0.96, "O78–H79": 0.97, "H79–Cl75": 2.45, "H80–H67": 1.97}, "stiff_vibrations_per_cm": [1629, 2205, 2224, 3252, 3662, 3745], "bonded_neighbours_Å": {"H67": "Ge50 1.56", "Cl75": "Si72 2.08", "F76": "H77 0.96", "H77": "F76 0.96", "O78": "H80 0.97, H79 0.97", "H79": "O78 0.97", "H80": "O78 0.97"}, "hirshfeld_charges_e": {"H67": -0.07, "Cl75": -0.07, "F76": -0.23, "H77": 0.12, "O78": -0.22, "H79": 0.13, "H80": 0.14}, "gap_eV": {"r²SCAN+rVV10": 1.48, "HSE06-D3(BJ)": 1.81}, "dipole_e_Å": -0.21}, {"state": "the path's start", "is": "a minimum", "energy_eV": -0.7, "lengths_Å": {"Si72–F76": 2.98, "O78–H77": 1.59, "Ge46–H79": 4.73, "F76–H77": 0.96, "O78–H79": 0.97, "Si72–Ge46": 2.38}}, {"state": "saddle 1", "is": "a saddle", "energy_eV": 0.05, "lengths_Å": {"Si72–F76": 1.72, "O78–H77": 1.04, "Ge46–H79": 3.9, "F76–H77": 1.4, "O78–H79": 1.01, "Si72–Ge46": 2.57}, "angles_deg": {"H77–F76–Si72": 130, "Ge46–Si72–F76": 86, "F76–H77–O78": 174, "H79–O78–H77": 109, "O78–H79–Ge46": 88, "Si72–Ge46–H79": 72}, "stiff_vibrations_per_cm": [1622, 1676, 2075, 2250, 2486, 2885, 3029], "bonded_neighbours_Å": {"Ge46": "Ge40 2.45, Ge39 2.46, Ge37 2.46, Si72 2.57", "Si72": "H73 1.47, H74 1.50, F76 1.72, Cl75 2.12, Ge46 2.57", "F76": "Si72 1.72", "H77": "O78 1.04", "O78": "H79 1.01, H80 1.01, H77 1.04", "H79": "O78 1.01"}, "hirshfeld_charges_e": {"Ge46": -0.04, "Si72": 0.27, "F76": -0.15, "H77": 0.15, "O78": -0.09, "H79": 0.15}, "gap_eV": {"r²SCAN+rVV10": 1.48, "HSE06-D3(BJ)": 1.81}, "dipole_e_Å": -0.27}, {"state": "intermediate 1", "is": "a minimum", "energy_eV": -0.17, "lengths_Å": {"Si72–F76": 1.63, "O78–H77": 1.0, "Ge46–H79": 3.57, "F76–H77": 1.64, "O78–H79": 1.02, "Si72–Ge46": 3.18}}, {"state": "saddle 2", "is": "a saddle", "energy_eV": -0.04, "lengths_Å": {"Si72–F76": 1.64, "O78–H77": 1.0, "Ge46–H79": 2.66, "F76–H77": 1.6, "O78–H79": 0.99, "Si72–Ge46": 3.34}, "angles_deg": {"H77–F76–Si72": 129, "Ge46–Si72–F76": 82, "F76–H77–O78": 163, "H79–O78–H77": 104, "O78–H79–Ge46": 123, "Si72–Ge46–H79": 75}, "imaginary_wavenumber_per_cm": 331, "stiff_vibrations_per_cm": [1599, 1654, 2292, 2330, 2451, 3143, 3276], "bonded_neighbours_Å": {"Ge46": "Ge40 2.48, Ge37 2.48, Ge39 2.48", "Si72": "H73 1.46, H74 1.47, F76 1.64, Cl75 2.05", "F76": "Si72 1.64", "H77": "O78 1.00", "O78": "H79 0.99, H77 1.00, H80 1.04", "H79": "O78 0.99"}, "hirshfeld_charges_e": {"Ge46": -0.11, "Si72": 0.38, "F76": -0.15, "H77": 0.16, "O78": -0.07, "H79": 0.16}, "gap_eV": {"r²SCAN+rVV10": 1.43, "HSE06-D3(BJ)": 1.76}, "dipole_e_Å": 0.26}, {"state": "the path's end", "is": "a minimum", "energy_eV": -1.4, "lengths_Å": {"Si72–F76": 1.6, "O78–H77": 0.96, "Ge46–H79": 1.54, "F76–H77": 2.09, "O78–H79": 2.67, "Si72–Ge46": 3.97}, "stiff_vibrations_per_cm": [1630, 2070, 2274, 2296, 3739, 3843], "bonded_neighbours_Å": {"Ge46": "H79 1.54, Ge40 2.43, Ge39 2.44, Ge37 2.44", "Si72": "H73 1.47, H74 1.47, F76 1.60, Cl75 2.03", "F76": "Si72 1.60", "H77": "O78 0.96", "O78": "H80 0.96, H77 0.96", "H79": "Ge46 1.54"}, "hirshfeld_charges_e": {"Ge46": 0.06, "Si72": 0.4, "F76": -0.17, "H77": 0.13, "O78": -0.28, "H79": -0.06}, "gap_eV": {"r²SCAN+rVV10": 1.49, "HSE06-D3(BJ)": 1.82}, "dipole_e_Å": -0.06}, {"state": "the surface after the step", "is": "a minimum", "lengths_Å": {"Ge46–H79": 1.54}, "stiff_vibrations_per_cm": [2037], "bonded_neighbours_Å": {"Ge46": "H79 1.54, Ge39 2.44, Ge40 2.44, Ge37 2.44", "H79": "Ge46 1.54"}, "hirshfeld_charges_e": {"Ge46": 0.05, "H79": -0.06}, "gap_eV": {"r²SCAN+rVV10": 1.49, "HSE06-D3(BJ)": 1.82}, "band_edges_from_the_vacuum_eV": {"r²SCAN+rVV10": {"highest_filled": -4.69, "lowest_empty": -3.2}, "HSE06-D3(BJ)": {"highest_filled": -4.87, "lowest_empty": -3.06}}, "dipole_e_Å": 0.0}, {"state": "the first leaving gas", "is": "a molecule of H₂O", "lengths_Å": {"O78–H77": 0.96}, "stiff_vibrations_per_cm": [1635, 3780, 3883], "bonded_neighbours_Å": {"H77": "O78 0.96", "O78": "H77 0.96, H80 0.96"}, "hirshfeld_charges_e": {"H77": 0.15, "O78": -0.31}, "homo_lumo_gap_eV": {"r²SCAN+rVV10": 7.2, "HSE06-D3(BJ)": 7.96}}, {"state": "the second leaving gas", "is": "a molecule of SiH₂ClF", "lengths_Å": {"Si72–F76": 1.59}, "stiff_vibrations_per_cm": [2270, 2283], "bonded_neighbours_Å": {"Si72": "H74 1.47, H73 1.47, F76 1.59, Cl75 2.03", "F76": "Si72 1.59"}, "hirshfeld_charges_e": {"Si72": 0.44, "F76": -0.2}, "homo_lumo_gap_eV": {"r²SCAN+rVV10": 7.66, "HSE06-D3(BJ)": 8.26}}]}, "structures": {"about": "Positions in Å of the reacting groups and the atoms that hold them, with the vacuum along +z. The minima and saddles are r²SCAN+rVV10's. The slab is periodic in its plane, so two bonded atoms may be printed a cell apart.", "the path's start": "Ge37 2.01 8.07 14.08; Ge39 4.00 4.62 14.06; Ge40 6.00 8.09 14.14; Ge46 4.00 6.92 14.92; Si72 3.69 6.50 17.24; H73 4.91 6.19 18.01; H74 2.77 5.33 17.29; Cl75 2.59 7.98 18.21; F76 5.80 8.56 17.70; H77 5.36 9.37 17.97; O78 4.45 10.60 18.37; H79 3.57 10.19 18.31; H80 4.44 11.30 17.71", "saddle 1": "Ge37 2.06 8.00 14.08; Ge39 3.99 4.68 14.10; Ge40 5.96 8.02 14.08; Ge46 4.02 6.92 15.11; Si72 3.40 6.28 17.52; H73 4.33 5.15 17.69; H74 2.18 5.86 16.76; Cl75 2.30 6.46 19.33; F76 4.35 7.64 18.00; H77 4.11 9.01 17.81; O78 4.03 10.02 17.61; H79 3.20 10.19 17.06; H80 4.83 10.27 17.04", "saddle 2": "Ge37 2.09 8.01 14.04; Ge39 4.01 4.71 14.11; Ge40 5.91 7.99 14.06; Ge46 3.99 6.93 15.21; Si72 3.63 5.65 18.28; H73 4.49 4.78 17.47; H74 2.31 6.03 17.76; Cl75 3.35 4.76 20.09; F76 4.46 7.01 18.68; H77 4.51 8.42 17.94; O78 4.26 9.30 17.51; H79 3.61 9.04 16.80; H80 5.06 9.71 17.01", "the path's end": "Ge37 2.00 8.09 14.09; Ge39 4.01 4.61 14.06; Ge40 6.01 8.09 14.06; Ge46 4.01 6.92 14.83; Si72 2.96 5.28 18.30; H73 4.04 4.59 17.57; H74 1.88 5.80 17.45; Cl75 2.18 4.02 19.68; F76 3.61 6.52 19.08; H77 3.94 8.45 18.34; O78 4.02 9.20 17.74; H79 4.05 6.90 16.37; H80 4.87 9.59 17.94"}, "run_times": ["relaxations with the learned potential PET-MAD and D3(BJ) (75 atoms): 56 s on 8 vCPUs (AMD EPYC).", "search for the step's paths with the learned potential PET-MAD and D3(BJ) (80 atoms): 3,793 s on 16 vCPUs (Intel Xeon).", "starts for a second search with the learned potential PET-MAD and D3(BJ) (80 atoms): 242 s on 8 vCPUs (AMD EPYC).", "searches for saddles and their ends with a learned potential, and not DFT (80 atoms): 227 s on one shared H100.", "single points on a second search's paths with the learned potential PET-MAD and D3(BJ) (80 atoms): 58 s on 4 vCPUs (Intel Xeon).", "search for the lowest product with the learned potential PET-MAD and D3(BJ), 2 runs (77 to 80 atoms): 78 to 107 s each on 16 vCPUs (AMD EPYC, Intel Xeon).", "first guesses at the step's saddles with the learned potential PET-MAD and D3(BJ) (77 atoms): 246 s on 16 vCPUs (AMD EPYC).", "relaxations with a learned potential, and not DFT (72 atoms): 9 s on one shared H100.", "checks of the proposed structures with the learned potential PET-MAD and D3(BJ) (77 atoms): 27 s on 8 vCPUs (AMD EPYC).", "single points of a molecule or a capped cluster in HSE06-D3(BJ), ωB97M-V, r²SCAN+rVV10, in a triple-zeta basis, in PySCF, 6 runs (2 to 17 atoms): 10 to 175 s each on 8 vCPUs (AMD EPYC, Intel Xeon).", "CCSD(T) of a molecule or a capped cluster in a triple-zeta basis, with MP2 in a quadruple-zeta one, in PySCF, 2 runs (14 to 17 atoms): 303 to 1,635 s each on 16 vCPUs (AMD EPYC).", "CCSD(T) of a molecule or a capped cluster in a triple-zeta basis, with MP2 in a quadruple-zeta one, in PySCF, 4 runs (2 to 5 atoms): 6 to 18 s each on 8 vCPUs (AMD EPYC).", "single points of a molecule or a capped cluster in HSE06-D3(BJ), ωB97M-V, r²SCAN+rVV10, in a triple-zeta basis, in PySCF, 4 runs (22 atoms): 123 to 176 s each on 16 vCPUs (AMD EPYC).", "CCSD(T) of a molecule or a capped cluster in a triple-zeta basis, with MP2 in a quadruple-zeta one, in PySCF, in which at least one calculation stopped for want of memory, 4 runs (22 atoms): 78 to 126 s each on 16 vCPUs (AMD EPYC, Intel Xeon).", "CCSD(T) of a molecule or a capped cluster in a triple-zeta basis, with MP2 in a quadruple-zeta one, in PySCF, 4 runs (22 atoms): 2,303 to 3,443 s each on 32 vCPUs (AMD EPYC, Intel Xeon)."]}